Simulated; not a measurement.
{"property": "capture of carriers at a defect's level", "host": "wurtzite GaN", "formula": "GaN", "space_group": "P6_3mc", "defect": "a vacancy of Ga next to a vacancy of N", "symbol": "v_Ga–v_N", "level": "(+3/+2)", "series": ["Capture at the levels of v_Ga–v_N in wurtzite GaN", "Capture at the (+3/+2) level of v_Ga in wurtzite GaN, alone and with a neighbouring defect", "Capture at the (+3/+2) level of v_N in wurtzite GaN, alone and with a neighbouring defect"], "method": "Every value is calculated by DFT, and not measured, in our plane-wave PAW DFT code. Each is under its method's name: the screened hybrid HSE06; DD-r²SCAN, which is r²SCAN with a share of 1/ε∞ = 0.184 of unscreened exact exchange; the middle-range hybrid HISS; or plain r²SCAN, whose gap is too narrow. The cell has 156 sites, on r²SCAN's lattice, with one mean-value k-point and smooth cutoffs centred on 480 eV (HSE06 and HISS) and 510 eV (DD-r²SCAN and r²SCAN). Each charge's start came from a search of many sites, shapes and spins in r²SCAN and HSE06, on an earlier build. HSE06 relaxed those starts. To find two states that a downhill path joins, one charge's structure is then given the other charge and relaxed. Each method relaxed both states at those spins, and followed each along the line through the minima, with closed shells kept unpolarised. Lower electronic states were searched for at both minima's structures, and not at the other points. The points take a looser SCF tolerance than the default, which moved a test's energy by under 0.2 meV. Where the carrier leaves its orbital on the defect, the difference of the two curves is extended as a straight line. Levels have Kumagai and Oba's correction (Phys. Rev. B 89, 195205), and count from that method's own band edges. The ions beyond the cell are added, as a second vibration that a point charge displaces, to the relaxation energies, Huang–Rhys factors, light, barriers and cross-sections. Cross-sections follow Alkauskas, Yan and Van de Walle (Phys. Rev. B 90, 075202), on each method's anharmonic curves. All take HSE06's electron–phonon coupling with the bands within 26 meV of the edge, uncorrected for the cell's charge, and a point charge's Sommerfeld factor at HSE06's harmonic mean mass. That analysis is by our own code. There is no spin–orbit coupling, dispersion term, vibrational entropy or narrowing of the gap by vibrations.", "lab_check": {"result": "This kind missed most of the marks that were set before it was compared with measurements. Only its levels passed. The figures are HSE06's, mostly for Si, Ge and GaN, and no gate oxide or silicon nitride was checked.", "levels": "Passed in HSE06 and DD-r²SCAN, and missed in the other two. 55 of 57 were found, and missed by 0.13 eV on average (10% of the gap), and by up to 0.67. DD-r²SCAN's missed by 0.13, HISS's by 0.18 and r²SCAN's by 0.28. Differences within a host missed by 0.14 eV, which is 90% of their mean size, though those over 0.2 eV had the right sign in 93% of pairs. The only three in oxides (Ga₂O₃ and ZnO) were all about 0.4 eV too shallow (34 to 71% of their depth). HSE06's gaps of GaN and AlN are 8% too narrow, and the other hybrids' 5 to 16% too wide. Oxides' gaps may be further off.", "relaxation_energies": "Missed. 20 were too large by 0.17 eV on average (53% of the measured mean), as an offset and not a factor, and the other hybrids' were larger still. In GaN about 0.07 eV of that comes from how the measured ones are defined. Changes within a host were good to 28%, and those over 0.1 eV had the right sign in 96% of pairs. Ten phonon energies were 37% too low, largely as they leave out the ions beyond the cell.", "light": "Missed. All 16 energies were too low, by 0.45 eV on average (17%; DD-r²SCAN's missed by 12% and HISS's by 11%) and by up to 1.3 in ZnO, though changes over 0.2 eV within a host all had the right sign. Ten widths in GaN were within 11% on average, but their order was unreliable.", "cross_sections": "Missed badly. 30 of 44 got a value. The 16 that release under three times their relaxation energy were off by a median factor of 10, and by up to 10⁵. The other 14 were off by a median factor of about 6,000, and by up to 10¹⁰ or more, nearly all too low, as were all 7 at attractive centres.", "barriers": "Missed. The cross-sections' own had a value for only 11, which missed by 0.02 eV on average, or as much as their size. Of the 16 classical barriers on the curves, 8 were under 0.1 eV, and the rest were 0.12 to 2.3 eV. So a high barrier or a small cross-section here doesn't show that the real capture is slow."}, "known_error": "A random sample, of 69 levels of 25 defects, was repeated in HSE06 in a cell about twice as large, at one k-point. In gaps over 2 eV the levels moved by 0.3% of the gap on average, the relaxation energies by 1.5% of their mean and the barriers by 5% of theirs. In narrower gaps those were 1.3%, 7% and 27%, the last mostly in a few cases. Cross-sections typically moved under twofold, but at worst by over 10⁵ (in Ge). By the later, fuller set of those repeats, about one in nine distances between the minima, and one in seven Huang–Rhys factors, moved by 10% or more. Searching 26 crossings in all coordinates changed their barriers by about 20% of their mean, and lowered 5 by over 0.1 eV. In a small cell, VASP's HSE06 repeated 172 sums of the two relaxation energies to 0.3% of their mean in the wider gaps, and to 0.5% in the narrower. In one more it ended in another electronic state, and was 55% higher. A barrier that rests on an extended curve is rough. Searching 61 defects again, with three times the random moves, found a lower state at 7 of their 183 stable charges (4%).", "definitions": "Q is the mass-weighted distance along the straight line from the higher charge's minimum (x = 0) to the lower's (x = 1). A charge's relaxation energy is its energy at the other's structure above its own minimum. Its phonon energy is from the cell's curvature along Q about that minimum, and its Huang–Rhys factor counts the phonons in its relaxation. A barrier on the curves is the least classical energy at which the two states meet, with the carrier at its band's edge. Tunnelling or a crossing off the line can make a real activation energy far lower, and a repulsive centre's field adds to it. Marcus's is (released − λ)²/4λ, for the mean relaxation energy λ, where the two are within twofold. A capture is inverted if it releases more than the final charge's relaxation energy. Light's energies are vertical ones, between the level and that band's edge. They're given where they lie in the gap and both charges keep the carrier on the defect, and don't show that it glows. A width is at half height, for a Gaussian. It takes one vibration along the line for all those in the cell, and so is narrower than they would give wherever soft and stiff ones both take part. A cross-section is for direct capture by many phonons alone, into one final structure, and is the coefficient over √(3kT/m), with the density-of-states mass. It leaves out capture through excited or hydrogen-like states, other vibrations, Auger capture and light, so a real one can be far larger. The carrier is taken to be in its band, though many oxides trap holes by themselves. A host's atom between the sites, with an empty site beside it, has sometimes just swung aside by about 1 Å, with its bonds whole. A small v is a vacancy.", "notes_with_values_in_HSE06_unless_they_name_another_method": ["Some of these results are doubtful; see the notes after them."], "band_gap_eV": {"HSE06": 3.21, "DD-r²SCAN": 3.69, "HISS": 4.06, "r²SCAN": 2.36}, "level_above_valence_band_eV": {"HSE06": 0.12, "DD-r²SCAN": 0.43, "HISS": 0.63, "r²SCAN": -0.48}, "distance_between_the_minima_u½Å": {"HSE06": 1.95, "DD-r²SCAN": 1.98, "HISS": 2.02, "r²SCAN": 1.4}, "longest_move_of_an_atom_Å": {"HSE06": 0.21, "DD-r²SCAN": 0.21, "HISS": 0.19, "r²SCAN": 0.12}, "part_of_each_relaxation_energy_from_ions_beyond_the_cell_eV": 0.14, "states": [{"charge": 3, "net_spin_μB": 1, "structure_in_HSE06": "A 4-fold site of N is empty. A 4-fold site of Ga is empty. The two empty sites are 1.95 Å apart.", "relaxation_energy_eV": {"HSE06": 0.6, "DD-r²SCAN": 0.65, "HISS": 0.74, "r²SCAN": 0.34}, "phonon_energy_meV": {"HSE06": 32, "DD-r²SCAN": 33, "HISS": 35, "r²SCAN": 30}, "Huang_Rhys_factor": {"HSE06": 16.0, "DD-r²SCAN": 17.0, "HISS": 19.0, "r²SCAN": 8.2}}, {"charge": 2, "net_spin_μB": 2, "structure_in_HSE06": "A 4-fold site of N is empty. A 4-fold site of Ga is empty. The two empty sites are 1.95 Å apart.", "relaxation_energy_eV": {"HISS": 0.7, "r²SCAN": 0.34}, "phonon_energy_meV": {"HSE06": 30, "DD-r²SCAN": 32, "HISS": 35, "r²SCAN": 29}, "Huang_Rhys_factor": {"HSE06": 12.0, "DD-r²SCAN": 13.0, "HISS": 17.0, "r²SCAN": 8.4}}], "electron_capture": {"reaction": "v_Ga–v_N(+3) + e⁻ → v_Ga–v_N(+2)", "centre": "attractive", "energy_released_eV": {"HSE06": 3.09, "DD-r²SCAN": 3.26, "HISS": 3.43, "r²SCAN": 2.84}, "barrier_rests_on_an_extended_curve_in": "HSE06, DD-r²SCAN and HISS", "barrier_on_the_curves_eV": {"HSE06": "over 2.5", "DD-r²SCAN": "over 2.5", "HISS": "over 2.5", "r²SCAN": "over 2.5"}, "Marcus's_barrier_eV": {"HSE06": "over 2.5", "DD-r²SCAN": "over 2.5", "HISS": "over 2.5", "r²SCAN": "over 2.5"}, "emitted_light_eV": {"HSE06": 2.64, "DD-r²SCAN": 2.74, "HISS": 2.73}, "no_cross_section": "No usable electron–phonon coupling was obtained."}, "hole_capture": {"reaction": "v_Ga–v_N(+2) + h⁺ → v_Ga–v_N(+3)", "centre": "repulsive", "energy_released_eV": {"HSE06": 0.12, "DD-r²SCAN": 0.43, "HISS": 0.63, "r²SCAN": -0.48}, "barrier_on_the_curves_eV": {"HSE06": 0.09, "DD-r²SCAN": 0.02, "HISS": 0.0}, "Marcus's_barrier_eV": {"HSE06": 0.08, "DD-r²SCAN": 0.01, "HISS": 0.0, "r²SCAN": 0.49}, "absorbed_light_that_frees_the_carrier_eV": {"HSE06": 0.58, "DD-r²SCAN": 0.95, "HISS": 1.33}, "no_cross_section": "No usable electron–phonon coupling was obtained."}, "agreement_between_methods": {"the_level_lies": {"in the gap's lower half": "HSE06, DD-r²SCAN and HISS", "outside the gap": "r²SCAN"}, "the_lower_barrier_on_the_curves_is": {"the hole's": "HSE06, DD-r²SCAN, HISS and r²SCAN"}, "the_electron's_capture_is": {"inverted": "HSE06, DD-r²SCAN, HISS and r²SCAN"}, "the_hole's_capture_is": {"not inverted": "HSE06, DD-r²SCAN, HISS and r²SCAN"}, "range_of_λ_among_the_hybrids_as_percent_of_its_mean": 32}, "atoms_in_HSE06": {"orbital_that_takes_the_carrier": "By Löwdin's projections at x = 0.5 and one k-point, which can make like atoms differ, it has 76% on N1 (mostly p), and 3% on the half of the atoms that is furthest from the defect.", "bonds_and_near_distances_that_change_most_Å_from_+3_to_+2": ["N2–N1 3.567 → 3.390", "N3–N1 3.573 → 3.397", "Ga4–N1 1.928 → 1.873", "Ga6–N1 1.942 → 1.888", "Ga5–N1 1.943 → 1.888", "Ga6–N6 1.948 → 1.984", "Ga5–N5 1.947 → 1.984", "Ga4–N4 1.936 → 1.971", "Ga2–Ga1 3.860 → 3.840"], "shortest_distances_between_a_vacancy's_neighbours_Å": ["N–N 3.57 → 3.39 (3.18 in the perfect crystal)", "N–N 3.57 → 3.40 (3.18 in the perfect crystal)", "N–N 3.59 → 3.58 (3.18 in the perfect crystal)", "Ga–Ga 3.86 → 3.84 (3.18 in the perfect crystal)", "Ga–Ga 3.91 → 3.91 (3.18 in the perfect crystal)", "Ga–Ga 3.91 → 3.91 (3.18 in the perfect crystal)"], "columns": "atom | place at x = 0, in Å from the defect's middle | move to x = 1, in Å | moments at x = 0 and 1, in μB | Bader charges likewise", "nearest_atoms": ["N1 | -0.80 -0.46 2.51 | 0.00 0.00 -0.21 | -0.74 0.13 | -1.22 -1.60", "N2 | -0.80 -2.53 -0.40 | 0.00 0.01 0.00 | 0.76 0.73 | -1.21 -1.23", "N3 | -2.60 0.58 -0.40 | 0.01 0.00 0.00 | 0.76 0.73 | -1.21 -1.23", "Ga1 | 0.80 2.69 0.45 | -0.01 -0.02 0.01 | 0.00 0.00 | 1.60 1.59", "Ga2 | 2.73 -0.66 0.45 | -0.02 0.00 0.01 | 0.00 0.00 | 1.60 1.59", "Ga3 | 0.79 0.46 -2.76 | 0.00 0.00 0.01 | 0.00 0.00 | 1.62 1.62", "Ga4 | 0.83 0.48 2.92 | -0.09 -0.05 -0.04 | -0.03 0.01 | 1.71 1.70", "Ga5 | -2.44 0.48 2.92 | 0.09 -0.05 -0.04 | -0.02 0.00 | 1.71 1.69", "Ga6 | -0.80 -2.36 2.92 | 0.00 0.10 -0.04 | -0.02 0.00 | 1.71 1.69", "N4 | 0.81 0.46 4.86 | 0.00 0.00 -0.01 | -0.04 0.01 | -1.66 -1.68", "N5 | -2.39 0.46 4.87 | 0.00 0.00 -0.01 | -0.04 0.01 | -1.67 -1.68", "N6 | -0.80 -2.31 4.87 | 0.00 0.00 -0.01 | -0.04 0.01 | -1.67 -1.68"]}, "curves_in_HSE06": {"columns": "x | Q in u½Å | the cell's energy in eV above its own minimum, of v_Ga–v_N(+3) | of v_Ga–v_N(+2). Brackets mark a point that the curve leaves out, as one charge's electrons are changing their state there or before it, and a dash one that wasn't obtained.", "points": ["-2.33 | -4.54 | 2.593 | (3.433)", "-1.70 | -3.32 | 1.397 | (2.138)", "-1.12 | -2.18 | 0.601 | (1.238)", "-0.55 | -1.07 | 0.143 | (0.653)", "0.00 | 0.00 | 0.000 | (0.312)", "0.25 | 0.49 | 0.030 | 0.194", "0.50 | 0.98 | 0.117 | 0.094", "0.75 | 1.46 | 0.260 | 0.025", "1.00 | 1.95 | 0.456 | 0.000", "1.61 | 3.13 | (1.068) | 0.157", "2.17 | 4.24 | – | 0.607", "2.77 | 5.41 | – | 1.401", "3.40 | 6.64 | – | 2.600"]}, "host_crystal": {"primitive_cell_Å": ["3.1839 0.0000 0.0000", "-1.5920 2.7574 0.0000", "0.0000 0.0000 5.1846"], "supercell_matrix": [[3, -1, 1], [-2, -3, 2], [1, -2, -2]], "nearest_image_Å": 12.6, "means_over_directions_in_r²SCAN": {"optical_permittivity": 5.43, "static_permittivity": 9.95, "mean_longitudinal_optical_phonon_meV": 91}, "masses_of_one_band_and_valley_in_HSE06": {"electron": {"density_of_states": 0.2, "harmonic_mean": 0.2}, "hole": {"density_of_states": 1.4, "harmonic_mean": 0.51}}}, "notes_on_the_results": {"notes_with_values_in_HSE06_unless_they_name_another_method": ["In the search for starts v_Ga–v_N(+3) had another spin within 0.1 eV, so its spin is undecided.", "v_Ga–v_N(+3) has opposed moments, and may be a broken-symmetry stand-in for its true spin state.", "In HSE06, DD-r²SCAN and HISS v_Ga–v_N(+2) changes its electronic state on the way to the conduction band, probably as its remaining hole hops to the carrier's atom. Its curve is extended from before that change.", "In HISS the curves leave out one or more points at or between the minima, from where the energy or slope breaks from their trend, so barriers beyond that are less sure.", "In r²SCAN the level lies outside the gap, so one of the two charges would give up its carrier to a band."]}, "run_times": ["HSE06 relaxation and search for lower electronic states in our DFT code, 3 runs (154 atoms): 22 to 27 s each on one H200.", "HSE06 in our DFT code: both charges' relaxations, the points of both curves, and the searches for lower electronic states (154 atoms): 192 s on one H200.", "HSE06 relaxation of the perfect supercell, and band edges in the primitive cell, in our DFT code (156 atoms): 19 s on one H200.", "HSE06 electron–phonon couplings with the band edges in our DFT code (154 atoms): 151 s on one H100.", "DD-r²SCAN in our DFT code: both charges' relaxations, the points of both curves, and the searches for lower electronic states (154 atoms): 274 s on one H200.", "DD-r²SCAN relaxation of the perfect supercell, and band edges in the primitive cell, in our DFT code (156 atoms): 17 s on one H200.", "HISS in our DFT code: both charges' relaxations, the points of both curves, and the searches for lower electronic states (154 atoms): 272 s on one H200.", "HISS relaxation of the perfect supercell, and band edges in the primitive cell, in our DFT code (156 atoms): 28 s on one H200.", "r²SCAN in our DFT code: both charges' relaxations, the points of both curves, and the searches for lower electronic states (154 atoms): 613 s on 32 vCPUs (AMD EPYC).", "r²SCAN relaxation of the perfect supercell, and band edges in the primitive cell, in our DFT code (156 atoms): 12 s on one H200."]}